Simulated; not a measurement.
{"reaction": "[Co(H₂O)₆]³⁺ + C₂H₆O₇P₂²⁻ ⇌ [Co(C₂H₆O₇P₂)(H₂O)₄]⁺ + 2 H₂O", "what": "Binding of C₂H₆O₇P₂²⁻, to give Co(III) with 1 × 1-hydroxyethane-1,1-diphosphonate, at a net charge of +1", "ligand": {"name": "1-hydroxyethane-1,1-diphosphonate", "as_a_neutral_molecule": "C₂H₈O₇P₂", "SMILES_without_its_movable_protons,_and_with_its_donors_numbered": "[O-:1]P([O-:2])(=[O:3])C(C)([O-:7])P([O-:4])([O-:5])=[O:6]"}, "about": "An equilibrium in water at 25 °C and infinite dilution, of the sort that decides what wet etches, cleans and polishes dissolve and keep in solution. A complex here has one central atom, and is given in its lowest form found, with whatever number of bound waters that has. Ions and ligands are crossed to fill series, so many of these species would really precipitate, polymerise or react further, or form too slowly to be seen, and none of that is considered.", "series": ["Binding of C₂H₆O₇P₂²⁻, to give M(III) with 1 × 1-hydroxyethane-1,1-diphosphonate, at a net charge of +1", "Binding of L, with a charge of −2, to give Co(III) with 1 × L, at a net charge of +1", "Binding of C₂H₆O₇P₂²⁻, to give Co(III) with n × 1-hydroxyethane-1,1-diphosphonate, at a net charge of +3 − 2n"], "method": {"solvent": "There are two models of the water, both inside a continuum. The fuller one gives each solute 12 explicit outer waters, beyond any that are bound to its centre. The other has no outer waters. The continuum has no hydrogen bonds, and hydrates small or highly charged ions too weakly, so without outer waters a reaction that neutralises charge is often too favourable by many powers of ten.", "structures": "The learned potential OrbMol-v2, with a cheap continuum and corrections from DFT, searched the number of bound waters, the donors, the protons' places, the shape and the conformation. The lowest forms were then relaxed in B3LYP-D4 by PySCF, in C-PCM water with SMD's radii, with def2-SVP on H to F, def2-TZVP on heavier atoms (less the main groups' f functions), and diffuse functions on N, chalcogens and halogens. They were ranked by their free energy in ωB97M-V, the main method, less 8 kJ/mol for each bound water, which is our estimate of its gain from outer waters. The lowest was given outer waters, as were any close second and any likely form with one or two more bound waters, which may last only among outer ones. The lowest of those was then taken, by that method and the potential's vibrations, or by DFT's own where those were in doubt. It's used in every method. The model with no outer waters uses the form from which that cluster was begun, which needn't be its own lowest. Except under its clusters, a species is described below as it is with no outer waters.", "outer_waters": "The learned potential searched about 250 arrangements of the outer waters on that form, and B3LYP-D4 relaxed the whole of the likeliest cluster in which the solute keeps its protons and ligands. Its vibrations are from one-sided differences of DFT's forces, less the potential's estimate of their anharmonic error. A solute X has the chemical potential of X(H₂O)₁₂, less that of (H₂O)₁₂ at a twelfth of the liquid's concentration. One minimum so stands for the liquid's many arrangements. Bound waters may come off as it relaxes, which leaves more than 12 outer ones, and those further ones are subtracted at water's own chemical potential. The solute's conformation isn't searched again among the waters, so it may keep an inner hydrogen bond that they would really open. A free ligand, or an ion with only water's ligands, usually has the mean of two or three independent searches. Any CCSD(T) value with outer waters is ωB97M-V's, plus what CCSD(T) changes in the reaction without them, in which each proton is for this counted as H₃O⁺ less H₂O. There is none if a species has another form among the waters.", "free_energies": "All methods share the terms for nuclear motion: a rigid rotor with B3LYP-D4's unscaled harmonic vibrations, from differences of its forces, with Grimme's free-rotor entropy for modes under about 100 cm⁻¹. Small imaginary wavenumbers, which waters' nearly free turns often give, count as real. The terms include the spin's multiplicity and the symmetry number, which for a complex and its clusters is that of its donors on the nearest ideal polyhedron, halved if it's chiral and its ligand isn't. A linear complex has the whole molecule's, if that is larger. Other forms, conformers and orbital degeneracy aren't counted. Solutes are at 1 mol/L, and water is the pure liquid.", "stand_ins": "So it searched again, with a closed-shell element standing in for the centre, for the forms of [Co(C₂H₆O₇P₂)(H₂O)₄]⁺. DFT relaxed both results with the real element, and the second was taken if it was clearly lower or a new form.", "open_forms": "Where one of the free ligand's lowest forms was closed by a hydrogen bond from an acidic OH, its open conformers were searched too, and the lowest was also given outer waters, unless it lay far higher.", "energies": "Final energies are single points by PySCF, in the def2-TZVPD basis with density fitting, in SMD's continuum of water at 25 °C, with SMD18's radii for Br and I and at least 2 Å for each metal. Elements past Kr have def2's scalar-relativistic core potentials, and there is no other relativity, no spin–orbit coupling and no counterpoise correction. The second continuum is C-PCM, with 1.2 times the van der Waals radii (1.32 Å for H, and at least 2.4 Å for metals) and no surface tensions. The values in a vacuum are on the same structures. There most ions with two or more negative charges don't bind their last electrons, which only the basis holds in.", "water": "With outer waters, a water molecule's chemical potential is the step from (H₂O)₁₂ to (H₂O)₁₃, by the means of about 16 searches of each. Without them, it's that of one molecule in the continuum, at 55.34 mol/L.", "properties": "Charges, spins and Wiberg's bond orders are of ωB97M-V's orbitals in SMD, in intrinsic atomic orbitals that are built on the free atoms' Hartree–Fock orbitals. The frontier levels are that calculation's too, where the lowest empty one is often a diffuse state, and the dipole is about the centre of mass.", "tests": "Of 464 species that were searched again with twice the starts, 13 came out over 14 kJ/mol lower with outer waters, which is 2.5 powers of ten in a constant, and 13 as much higher. The largest fall was 25 kJ/mol. Of 925 searches of outer waters on ions that had several, 1 ended over 25 kJ/mol above their middle one, or the lower of two. Such a stray is left out, but wouldn't be noticed in a complex with a ligand, which nearly always has only one. In 189 reactions with no outer waters, ωB97M-V/def2-QZVPPD was 2.9 kJ/mol from the main method on average (4.2% of their free energies' mean size). In 189 reactions with no outer waters, ωB97M-V by Psi4 was 0.9 kJ/mol from the main method on average (1.3% of their free energies' mean size).", "runs": "The runs below include those on rival forms, whose warnings needn't apply to the forms that are used."}, "results": [{"model": "with 12 outer waters", "equation": "[Co(H₂O)₆]³⁺ + C₂H₆O₇P₂²⁻ ⇌ [Co(C₂H₆O₇P₂)(H₂O)₄]⁺ + 2 H₂O", "known_error": "Against 553 binding constants that were measured, or follow from measured constants, ωB97M-V's values with 12 outer waters were 2.5 powers of ten off on average (50% of their mean size), with a mean error of +1.8. The other methods' average misses were: PBE0-D3(BJ) 3.3, r²SCAN-D4 2.9, CCSD(T) 2.5 (on 131). Between like-charged cases that differ only in the ion or the ligand, the 2741 changes were off by 67% of their measured mean size, and 92% of the 1754 of a power of ten or more had the right sign. Within one oxidation state, the 2708 changes were off by 67% of their measured mean size, and 92% of the 1736 of a power of ten or more had the right sign. The check of ωB97M-V, whose marks were 2 powers of ten, 50% and 85%, was missed. For the 172 with a ligand that we class, like this one, as binding by two donors, the mean error was +2.3, with a standard deviation of 1.8. For the 22 with this case's charges, the mean error was +1.6, with a standard deviation of 1.7. For the 2 with this ion, the mean error was +4.0. For the 5 with this ligand, the mean error was +2.5, with a standard deviation of 1.8.", "scatter": "Independent searches of one solute's outer waters scatter by about 6 kJ/mol, which here is a standard deviation of about 1.3 in the value.", "log₁₀ K of binding": {"ωB97M-V": 7.3, "PBE0-D3(BJ)": 9.9, "r²SCAN-D4": 8.5}, "agreement": "The 3 methods agree in sign, and span 2.6, or 36% of ωB97M-V's value. They share the structures and the model of the water, whose errors aren't in that spread."}, {"model": "with no outer waters", "equation": "[Co(H₂O)₆]³⁺ + C₂H₆O₇P₂²⁻ ⇌ [Co(C₂H₆O₇P₂)(H₂O)₄]⁺ + 2 H₂O", "known_error": "Against 553 binding constants that were measured, or follow from measured constants, ωB97M-V's values with no outer waters were 9.3 powers of ten off on average (185% of their mean size), with a mean error of +9.3. The other methods' average misses were: PBE0-D3(BJ) 10.0, r²SCAN-D4 10.1, LC-ωPBE-D3(BJ) 10.4, CCSD(T) 9.1 (on 188). Between like-charged cases that differ only in the ion or the ligand, the 2741 changes were off by 121% of their measured mean size, and 93% of the 1754 of a power of ten or more had the right sign. Within one oxidation state, the 2708 changes were off by 120% of their measured mean size, and 93% of the 1736 of a power of ten or more had the right sign. The check of ωB97M-V, whose marks were 2 powers of ten, 50% and 85%, was missed. For the 172 with a ligand that we class, like this one, as binding by two donors, the mean error was +9.8, with a standard deviation of 4.6. For the 22 with this case's charges, the mean error was +14.4, with a standard deviation of 6.3. For the 2 with this ion, the mean error was +27.5. For the 5 with this ligand, the mean error was +17.5, with a standard deviation of 4.3.", "log₁₀ K of binding": {"ωB97M-V": 27.2, "PBE0-D3(BJ)": 29.1, "r²SCAN-D4": 28.5, "LC-ωPBE-D3(BJ)": 28.5}, "agreement": "The 4 methods agree in sign, and span 1.9, or 7% of ωB97M-V's value. They share the structures and the model of the water, whose errors aren't in that spread.", "in_another_continuum": {"ωB97M-V in C-PCM": 45.5}}], "free_energy's_parts_kJ_per_mol": {"ωB97M-V energy in a vacuum": -2641.3, "ωB97M-V SMD solvation": 2501.8, "B3LYP-D4 nuclear motion, with spin and symmetry": -15.6, "total with no outer waters": -155.1, "ωB97M-V change to the model with outer waters": 113.3, "total with 12 outer waters": -41.8}, "species": [{"species": "[Co(H₂O)₆]³⁺", "spin": "singlet", "spins_tried": ["singlet", "quintet"], "coordination_number": 6, "shape": "octahedral", "bonds_to_the_centre": [{"donor": "H₂O", "B3LYP-D4_lengths_Å": [1.91, 1.91, 1.911, 1.911, 1.911, 1.911], "ωB97M-V_bond_orders": [0.37, 0.37, 0.37, 0.37, 0.37, 0.36]}], "ωB97M-V_charges_e": {"Co": 1.54, "H₂O, on average": 0.24}, "most_positive_proton": {"on": "O", "ωB97M-V_charge_e": 0.46, "B3LYP-D4_bond_length_Å": 0.976}, "ωB97M-V_levels_eV": {"highest filled": -13.419, "lowest empty": -1.628}, "ωB97M-V_dipole_D": 0.04, "ωB97M-V_SMD_solvation_energy_kJ_per_mol": -2060.3, "B3LYP-D4_zero_point_energy_kJ_per_mol": 414.8, "B3LYP-D4_symmetric_stretch_of_the_bonds_to_the_centre_cm⁻¹": 479, "symmetry_number": 24, "searched": {"relaxations by the learned potential": 660, "constitutions ranked by DFT": 13, "forms that DFT began to relax": 17}, "other_forms": [{"form": "[Co(H₂O)₆]³⁺", "spin": "quintet", "shape": "octahedral", "donors": {"H₂O": 6}, "free_energy_above_it_with_no_outer_waters_kJ_per_mol": {"ωB97M-V": 48.0, "PBE0-D3(BJ)": 7.3, "r²SCAN-D4": 40.2, "LC-ωPBE-D3(BJ)": 44.9}}], "its_clusters_with_outer_waters": [{"hydrogen_bonds_given_to_the_outer_waters": 12, "hydrogen_bonds_taken_from_them": 1, "ωB97M-V_charge_on_them_e": 1.0, "B3LYP-D4_bonds_to_the_centre_Å": {"H₂O": [1.903, 1.908, 1.917, 1.922, 1.932, 1.935]}, "ωB97M-V_chemical_potential_less_that_with_no_outer_waters_kJ_per_mol": -106.9}, {"hydrogen_bonds_given_to_the_outer_waters": 12, "hydrogen_bonds_taken_from_them": 2, "ωB97M-V_charge_on_them_e": 1.0, "B3LYP-D4_bonds_to_the_centre_Å": {"H₂O": [1.906, 1.911, 1.916, 1.928, 1.935, 1.939]}, "ωB97M-V_chemical_potential_less_that_with_no_outer_waters_kJ_per_mol": -105.2}, {"hydrogen_bonds_given_to_the_outer_waters": 12, "hydrogen_bonds_taken_from_them": 0, "ωB97M-V_charge_on_them_e": 1.06, "B3LYP-D4_bonds_to_the_centre_Å": {"H₂O": [1.906, 1.91, 1.916, 1.918, 1.925, 1.927]}, "ωB97M-V_chemical_potential_less_that_with_no_outer_waters_kJ_per_mol": -120.7}]}, {"species": "C₂H₆O₇P₂²⁻", "spin": "singlet", "the_ligands'_movable_protons_are_on": {"phosphoryl O": 2, "alcohol O": 1}, "most_positive_proton": {"on": "O", "ωB97M-V_charge_e": 0.421, "B3LYP-D4_bond_length_Å": 0.972}, "ωB97M-V_most_negative_donor's_charge_e": -1.14, "ωB97M-V_levels_eV": {"highest filled": -9.209, "lowest empty": 0.97}, "ωB97M-V_dipole_D": 12.96, "ωB97M-V_SMD_solvation_energy_kJ_per_mol": -886.7, "B3LYP-D4_zero_point_energy_kJ_per_mol": 276.3, "symmetry_number": 1, "searched": {"relaxations by the learned potential": 528, "constitutions ranked by DFT": 3, "forms that DFT began to relax": 5}, "other_forms": [{"form": "C₂H₆O₇P₂²⁻", "spin": "singlet", "the_ligands'_movable_protons_are_on": {"phosphoryl O": 2, "alcohol O": 1}, "conformation": "closed by a hydrogen bond from an acidic OH to another of its oxygens", "free_energy_above_it_with_no_outer_waters_kJ_per_mol": {"ωB97M-V": -16.5, "PBE0-D3(BJ)": -21.4, "r²SCAN-D4": -20.1, "LC-ωPBE-D3(BJ)": -18.7}}], "forms_compared_with_outer_waters": {"about": "Each is from its own search, and as DFT left it. Their free energies are by ωB97M-V and the learned potential's vibrations, and are unsure by about 10 kJ/mol. ", "forms": [{"form": "C₂H₆O₇P₂²⁻", "spin": "singlet", "the_ligands'_movable_protons_are_on": {"phosphoryl O": 2, "alcohol O": 1}, "free_energy_kJ_per_mol": 0}, {"form": "C₂H₆O₇P₂²⁻", "spin": "singlet", "the_ligands'_movable_protons_are_on": {"phosphoryl O": 2, "alcohol O": 1}, "conformation": "closed by a hydrogen bond from an acidic OH to another of its oxygens", "free_energy_kJ_per_mol": 5}]}, "its_clusters_with_outer_waters": [{"hydrogen_bonds_given_to_the_outer_waters": 3, "hydrogen_bonds_taken_from_them": 12, "ωB97M-V_charge_on_them_e": -0.51, "ωB97M-V_chemical_potential_less_that_with_no_outer_waters_kJ_per_mol": -48.8}, {"hydrogen_bonds_given_to_the_outer_waters": 3, "hydrogen_bonds_taken_from_them": 10, "ωB97M-V_charge_on_them_e": -0.44, "ωB97M-V_chemical_potential_less_that_with_no_outer_waters_kJ_per_mol": -50.6}, {"hydrogen_bonds_given_to_the_outer_waters": 2, "hydrogen_bonds_taken_from_them": 11, "ωB97M-V_charge_on_them_e": -0.51, "ωB97M-V_chemical_potential_less_that_with_no_outer_waters_kJ_per_mol": -40.6}]}, {"species": "[Co(C₂H₆O₇P₂)(H₂O)₄]⁺", "spin": "singlet", "spins_tried": ["singlet", "quintet"], "coordination_number": 6, "shape": "octahedral", "opposite_each_other": ["H₂O and H₂O", "H₂O and phosphoryl O of C₂H₆O₇P₂", "H₂O and phosphoryl O of C₂H₆O₇P₂"], "bonds_to_the_centre": [{"donor": "phosphoryl O of C₂H₆O₇P₂", "B3LYP-D4_lengths_Å": [1.887, 1.891], "ωB97M-V_bond_orders": [0.43, 0.42]}, {"donor": "H₂O", "B3LYP-D4_lengths_Å": [1.924, 1.928, 1.937, 1.942], "ωB97M-V_bond_orders": [0.36, 0.36, 0.31, 0.31]}], "ωB97M-V_charges_e": {"Co": 1.5, "C₂H₆O₇P₂": -1.19, "H₂O, on average": 0.17}, "the_ligands'_movable_protons_are_on": {"phosphoryl O": 2, "alcohol O": 1}, "most_positive_proton": {"on": "O", "ωB97M-V_charge_e": 0.453, "B3LYP-D4_bond_length_Å": 0.974}, "ωB97M-V_levels_eV": {"highest filled": -10.205, "lowest empty": -0.842}, "ωB97M-V_dipole_D": 17.01, "ωB97M-V_SMD_solvation_energy_kJ_per_mol": -383.7, "B3LYP-D4_zero_point_energy_kJ_per_mol": 559.9, "symmetry_number": 2, "searched": {"relaxations by the learned potential": 924, "constitutions ranked by DFT": 94, "forms that DFT began to relax": 26}, "other_forms": [{"form": "[Co(C₂H₆O₇P₂)(H₂O)₃]⁺", "spin": "quintet", "shape": "octahedral", "donors": {"phosphoryl O of C₂H₆O₇P₂": 2, "alcohol O of C₂H₆O₇P₂": 1, "H₂O": 3}, "the_ligands'_movable_protons_are_on": {"phosphoryl O": 3}, "free_energy_above_it_with_no_outer_waters_kJ_per_mol": {"ωB97M-V": 6.1, "PBE0-D3(BJ)": -23.2, "r²SCAN-D4": 31.4, "LC-ωPBE-D3(BJ)": 7.1}}, {"form": "[Co(C₂H₆O₇P₂)(H₂O)₅]⁺", "spin": "singlet", "shape": "octahedral", "donors": {"phosphoryl O of C₂H₆O₇P₂": 1, "H₂O": 5}, "the_ligands'_movable_protons_are_on": {"phosphoryl O": 2, "alcohol O": 1}, "free_energy_above_it_with_no_outer_waters_kJ_per_mol": {"ωB97M-V": 31.0, "PBE0-D3(BJ)": 28.3, "r²SCAN-D4": 26.8, "LC-ωPBE-D3(BJ)": 32.0}}], "B3LYP-D4_harmonic_wavenumbers_cm⁻¹": "40 107 121 125 150 157 163 165 186 192 200 209 215 228 231 240 259 264 276 280 284 308 321 324 339 352 376 415 421 429 437 441 465 469 475 485 516 525 575 594 631 638 646 785 795 800 809 838 863 886 930 961 974 993 1017 1046 1068 1078 1118 1129 1152 1176 1326 1388 1433 1448 1574 1583 1610 1615 3009 3029 3050 3138 3161 3693 3698 3702 3705 3720 3743 3746 3775 3775", "B3LYP-D4_atoms_Å": "Co 0.000 0.000 0.000; O 1.257 -1.033 0.964; P 2.612 -1.465 0.358; O 3.413 -2.205 1.502; O 3.361 -0.341 -0.297; C 2.290 -2.778 -0.904; C 2.469 -4.202 -0.382; O 3.171 -2.584 -2.013; P 0.551 -2.525 -1.507; O 0.301 -0.996 -1.575; O 0.565 -3.055 -3.001; O -0.469 -3.268 -0.706; H 3.518 -4.360 -0.096; H 2.205 -4.921 -1.172; H 1.828 -4.386 0.489; O -1.352 -1.211 0.648; O 1.332 1.279 -0.540; O -1.375 0.982 -0.947; O -0.347 1.114 1.553; H -2.233 -0.935 0.337; H -1.302 0.849 -1.910; H 0.393 1.723 1.728; H 1.180 1.579 -1.454; H 3.407 -1.641 -2.078; H 1.378 -2.832 -3.494; H 3.736 -1.642 2.230; H -0.453 0.584 2.364; H -1.353 1.945 -0.800; H 2.228 0.816 -0.539; H -1.176 -2.112 0.233", "its_clusters_with_outer_waters": [{"hydrogen_bonds_given_to_the_outer_waters": 7, "hydrogen_bonds_taken_from_them": 4, "ωB97M-V_charge_on_them_e": 0.52, "B3LYP-D4_bonds_to_the_centre_Å": {"phosphoryl O of C₂H₆O₇P₂": [1.891, 1.901], "H₂O": [1.904, 1.915, 1.938, 1.941]}, "ωB97M-V_chemical_potential_less_that_with_no_outer_waters_kJ_per_mol": -62.3}], "the_first_cluster's_B3LYP-D4_atoms_Å": "Co 0.000 0.000 0.000; O 1.038 -1.258 0.977; P 2.508 -1.617 0.653; O 2.999 -2.509 1.842; O 3.372 -0.405 0.404; C 2.511 -2.645 -0.886; C 2.578 -4.145 -0.607; O 3.641 -2.283 -1.679; P 0.938 -2.225 -1.807; O 0.658 -0.717 -1.622; O 1.261 -2.416 -3.330; O -0.190 -3.111 -1.357; H 3.534 -4.386 -0.121; H 2.510 -4.705 -1.551; H 1.758 -4.462 0.048; O -1.460 -1.276 0.084; O 1.410 1.280 -0.009; O -1.141 1.133 -1.040; O -0.640 0.759 1.664; H -2.214 -0.909 -0.409; H -0.746 1.325 -1.936; H -0.034 1.499 1.976; H 1.448 1.928 -0.766; H 3.829 -1.337 -1.553; H 1.408 -1.546 -3.857; H 2.770 -2.080 2.756; H -0.597 0.078 2.399; H -1.424 2.012 -0.651; H 2.281 0.799 0.030; H -1.167 -2.087 -0.425; O -0.248 -3.315 2.384; H 0.201 -2.691 1.779; H -0.718 -3.936 1.783; O 0.467 4.491 0.463; H 0.755 3.912 1.202; H -0.467 4.221 0.308; O -1.185 -5.002 0.378; H -2.135 -5.040 0.188; H -0.815 -4.393 -0.301; O 1.542 3.319 -1.706; H 2.445 3.629 -1.874; H 1.185 3.875 -0.957; O 1.532 -0.218 -4.639; H 1.032 0.502 -4.180; H 2.452 0.088 -4.668; O -2.037 3.432 -0.057; H -2.678 3.873 -0.635; H -2.548 3.090 0.722; O 2.366 -1.248 3.992; H 1.386 -1.151 3.974; H 2.705 -0.360 3.731; O 3.258 1.118 2.800; H 3.457 0.673 1.946; H 4.086 1.539 3.077; O -0.447 -0.970 3.694; H -0.622 -1.883 3.358; H -1.048 -0.833 4.442; O 0.052 1.775 -3.370; H 0.623 2.443 -2.919; H -0.495 2.275 -3.995; O 0.984 2.657 2.577; H 1.843 2.173 2.672; H 0.758 2.968 3.467; O -3.054 2.136 2.081; H -3.845 1.609 1.891; H -2.299 1.517 1.973"}], "run_times": ["a search by a learned potential (OrbMol-v2, with a cheap continuum), with single points by B3LYP-D4 in C-PCM water in PySCF, 4 runs (3 to 22 atoms): 18 to 264 s each on 8 vCPUs (AMD EPYC, Intel Xeon).", "relaxation of the likeliest forms by B3LYP-D4 in C-PCM water, in PySCF, 5 runs (17 to 22 atoms): 205 to 1,758 s each on 8 vCPUs (AMD EPYC).", "a search by a learned potential (OrbMol-v2, with a cheap continuum), with single points and forces by B3LYP-D4 in C-PCM water in PySCF, 2 runs (19 to 22 atoms): 164 to 207 s each on 8 vCPUs (AMD EPYC, Intel Xeon).", "relaxation of the likeliest forms by B3LYP-D4 in C-PCM water, in PySCF (3 atoms): 17 s on 4 vCPUs (AMD EPYC).", "vibrations by B3LYP-D4 in C-PCM water, in PySCF (3 atoms): 5 s on 4 vCPUs (AMD EPYC).", "def2-TZVPD single points in PySCF, in four functionals in SMD water, and in ωB97M-V also in C-PCM and a vacuum, 15 runs (3 to 22 atoms): 11 to 911 s each on 4 vCPUs (AMD EPYC, Intel Xeon).", "vibrations by B3LYP-D4 in C-PCM water, in PySCF, 4 runs (17 to 19 atoms): 277 to 339 s each on 16 vCPUs (AMD EPYC).", "a search of outer waters by a learned potential (OrbMol-v2, with a cheap continuum), 10 runs (53 to 66 atoms): 618 to 1,506 s each on 32 vCPUs (AMD EPYC, Intel Xeon).", "relaxation with outer waters by B3LYP-D4 in C-PCM water, in PySCF, 9 runs (53 to 55 atoms): 677 to 1,436 s each on 16 vCPUs (AMD EPYC, Intel Xeon).", "vibrations with outer waters by B3LYP-D4 in C-PCM water, in PySCF, 17 runs (53 to 66 atoms): 1,894 to 4,229 s each on 32 vCPUs (AMD EPYC, Intel Xeon).", "def2-TZVPD single points in PySCF, in three functionals in SMD water, 3 runs (55 atoms): 1,227 to 1,646 s each on 16 vCPUs (AMD EPYC).", "a search by a learned potential (OrbMol-v2, with a cheap continuum), with single points by B3LYP-D4 in C-PCM water in PySCF (17 atoms): 123 s on 16 vCPUs (AMD EPYC).", "a search by a learned potential (OrbMol-v2, with a cheap continuum), with single points and forces by B3LYP-D4 in C-PCM water in PySCF, 3 runs (17 to 33 atoms): 117 to 3,364 s each on 16 vCPUs (AMD EPYC, Intel Xeon).", "def2-TZVPD single points in PySCF, in three functionals in SMD water, 6 runs (53 atoms): 619 to 843 s each on 32 vCPUs (AMD EPYC, Intel Xeon).", "relaxation of the likeliest forms by B3LYP-D4 in C-PCM water, in PySCF, 3 runs (33 atoms): 1,415 to 6,356 s each on 16 vCPUs (AMD EPYC, Intel Xeon).", "a search by a learned potential (OrbMol-v2, with a cheap continuum and a closed-shell stand-in for the centre), with single points and forces by B3LYP-D4 in C-PCM water in PySCF (33 atoms): 2,840 s on 16 vCPUs (AMD EPYC).", "def2-TZVPD single points in PySCF, in four functionals in SMD water, and in ωB97M-V also in C-PCM and a vacuum, 10 runs (27 to 33 atoms): 1,367 to 2,526 s each on 8 vCPUs (AMD EPYC, Intel Xeon).", "vibrations by B3LYP-D4 in C-PCM water, in PySCF, 3 runs (27 to 33 atoms): 1,287 to 1,701 s each on 32 vCPUs (AMD EPYC, Intel Xeon).", "relaxation with outer waters by B3LYP-D4 in C-PCM water, in PySCF (66 atoms): 1,475 s on 32 vCPUs (AMD EPYC).", "def2-TZVPD single points in PySCF, in three functionals in SMD water (66 atoms): 1,215 s on 60 vCPUs (Intel Xeon)."]}